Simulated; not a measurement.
{"formula": "CaAtBr", "space_group": "C2/m", "property": "spin–orbit splittings at the band edges", "method": {"name": "r²SCAN with spin–orbit coupling", "program": "dft", "known_error": "In our tests on 11 semiconductors with no atom heavier than tellurium, r²SCAN's split-off energies were typically 5% under the measured ones (in Carrier and Wei, arXiv:cond-mat/0403409), while its gaps are usually too narrow, and its spin splittings have had only one test against measurement (Sakano et al., arXiv:1205.3005)."}, "notes": ["The bands, and so the gap, were made self-consistent with spin–orbit coupling, with no atom moved.", "The crystal has an inversion, which with time reversal keeps every level twofold, so no band's spins are split.", "Coordinates of k are in the reciprocal axes of the conventional cell.", "The remaining notes are on the crystal's structure and ground state.", "Nearly all the compounds of At from which the hull is built are copies of like elements' compounds, so a missing competing phase is likelier than usual.", "Spin–orbit coupling, left out unless a result names it, is strong in At. In our r²SCAN tests it raised four astatides' formation energies by 0.2 eV per At atom, lowered KAtF₄'s by as much, and narrowed the astatides' gaps by up to 0.9 eV.", "The gap in r²SCAN+rVV10 is typically 20 to 30% too narrow, by our tests.", "With spin–orbit coupling a gap in r²SCAN+rVV10 is usually too narrow, so it needn't be nearer the real one than the gap without."], "values": {"r²SCAN_gap_without_the_coupling_eV": 4.01, "r²SCAN_gap_with_the_coupling_eV": 3.24, "valence_top_at": "Γ", "conduction_bottom_at": "zone-boundary point k = (1, 0, 0)", "valence_spin_splitting_meV": 0, "valence_spin_splitting_coefficient_α_eV_Å": 0, "conduction_spin_splitting_meV": 0, "conduction_spin_splitting_coefficient_α_eV_Å": 0}, "structure": {"cell": {"a": 15.045, "b": 4.413, "c": 7.531, "beta": 114.28}, "sites": [["Ca", "4i", 0.2497, 0, 0.2583], ["At", "4i", 0.1089, 0, 0.8018], ["Br", "4i", 0.3589, 0, 0.677]], "relaxed_in": "r²SCAN+rVV10", "starting_structure": "a guess, made by putting other elements into another crystal's structure, with its cell estimated from like compounds, by learned potentials and a fit to DFT's volumes"}, "ground_state": {"method": "r²SCAN+rVV10", "program": "dft", "energy_above_hull_meV_per_atom": 7, "magnetic_order": "none"}, "notes_on_the_results": {"notes": ["Without the coupling, neither edge is a threefold level that lies clear of the other bands, so no split-off energy is given."]}, "run_times": {"this_property": ["r²SCAN single point, 2 runs (6 atoms): 11 s (45 k-points) and 30 s (200 k-points) on 4 vCPUs (Intel Xeon).", "r²SCAN single point with band energies, 2 runs (6 atoms, 45 k-points): 13 s (bands at 18 k-points) and 27 s (bands at 91 k-points) on 4 vCPUs (Intel Xeon).", "r²SCAN+SOC single point with band energies (6 atoms, 45 k-points, with a search for the band edges over many further k-points): 2.9 min on 16 vCPUs (Intel Xeon).", "Together these used 52 vCPU-minutes."]}}